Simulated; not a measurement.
{"material": "amorphous SiO₂/largely crystalline HfO₂ with an oxide layer of Ba, at 10.9×10¹⁴ cations/cm²", "family": "thinner and thicker dipole layers between amorphous silica and largely crystalline hafnia", "design": {"dopant": "Ba", "codopant": null, "share": 50, "cations": 12}, "added_cations_1e14_per_cm2": {"Ba": 10.88}, "method": "Learned potentials made this structure. NEP89 quenched the two films, and PET-MAD relaxed them, and then, with every mass set to 25 u, melted the middle of the stack at 5000 K, held it at 3200 K for 4.5 ps, cooled it to 1400 K in 9 ps and then to 100 K, and relaxed it. r²SCAN at 500 eV (PAW, Γ point, dipole correction) then relaxed it for up to 12 steps, towards 0.12 eV/Å. Atoms tagged 0 stayed where the potentials put them, and those tagged 2 moved as one body. The undoped stacks' and crystalline oxides' values were calculated beforehand in the DFT code, with the same PAW files. A threshold shift is the vacuum step of a blank, which is the same stack with a layer of HfO₂, less this stack's. The blank's layer has as many cations as this one. What HSE06 adds to the blank is taken from a blank with eight. No cell was tested for whether bonds still join the silica to the hafnia.", "check_against_measurements": "At this dose the method failed its check. With La, Al and Y, mean shifts from the blank were 0.37 V off, where predicting no shift gives 0.29, though the three came out in the measured order. From the stack with no layer, which wasn't the check's zero, they were 0.20 V off. The measured values were interpolated or scaled from other doses, and the other elements and quantities are unchecked at this one. No measured shift was compared for Ba.", "limits": "There is no silicon channel, gate metal or fixed charge, and the layer was put at the interface by hand. The potentials have no explicit long-range electrostatics. PET-MAD's energies favour large dipoles more than r²SCAN's do, so it probably exaggerates differences between layers. The slab's free faces can set its gap. The melt's height is fixed by an assumed volume for each oxide, which the added thickness mostly repeats.", "note": "This is one small glass. Its step scatters from glass to glass by 0.6 to 1.2 V, depending on the layer, so only the mean of many is a prediction. A state's shares are as the DFT code divides it among the atoms, and another division would give other shares.", "zero_of_the_shifts": "The blank only adds HfO₂ to HfO₂, which should shift nothing, yet its vacuum step lies 0.41 ± 0.05 V from that of the stack with no layer, for an unknown cause. So the zero of these shifts is unsure by about that much, and those from the blank were mostly more negative than the measured ones.", "threshold_shift_of_all_cells_V": {"mean": -1.905, "standard_error": 0.092, "cells": 128, "mean_from_the_stack_with_no_layer": -1.495}, "r2SCAN": {"vacuum_step_hafnia_less_silica_eV": 0.169, "slab_gap_eV": 3.609, "highest_filled_state_shares": {"O": 0.91, "Si": 0.0, "Hf": 0.03, "Ba": 0.06}, "lowest_empty_state_shares": {"O": 0.68, "Si": 0.21, "Hf": 0.01, "Ba": 0.1}, "threshold_shift_V": -2.059, "largest_force_left_eV_per_angstrom": 1.342, "dopants": {"Ba": {"effective_coordination_number": 5.46, "oxygen_bond_angstrom": 2.692, "share_of_its_oxygens_on_Si": 0.52, "share_of_its_oxygens_on_Hf": 0.55}}, "Si_O_Si_bridges": 41, "oxygens_on_one_Si": 15, "O_O_bonds": 0}, "structure_from_the_learned_potentials": {"cell_angstrom": [10.5, 10.5, 31.0], "elements": "O Si O O O O O O Si Si O O O Si O O O Si O O Si O O O Si Si O Si Si Si Si O O O O O O Si Si O Si O Si O O O O O Si Si O O O Si O O O Si O O Si O Si O O Si Si O O O O O Hf O O O Hf O O O O O O O O O Hf O Hf O O O O O O O Hf O O O O O Hf O Hf O O O Hf O Hf Hf Hf O O O Hf O Hf Hf O O O Hf Hf O Hf O Hf O O Hf O O O Hf O Hf Hf Hf O Hf O O Ba Ba O O Ba O O Ba O Ba Ba Ba O Ba O O O O Ba Ba Ba Ba O O", "tags": "110000110001111101010001101100011000100010010101110001001001010101101000212111222211222212122122111221111212222212121111211221222122111112122111111111111111111111111111", "positions_angstrom": [[9.714, 4.392, 12.322], [0.885, 1.043, 9.28], [7.84, 9.416, 5.623], [8.157, 5.403, 7.413], [1.144, 0.239, 5.87], [3.814, 4.537, 5.611], [7.285, 8.889, 9.911], [6.772, 0.9, 9.701], [5.002, 1.686, 6.146], [2.759, 5.348, 6.573], [5.724, 2.92, 5.4], [3.89, 1.025, 11.705], [4.649, 9.794, 9.955], [3.359, 10.17, 10.923], [7.2, 4.977, 11.492], [6.654, 7.519, 11.749], [7.448, 3.324, 8.921], [8.801, 5.29, 11.382], [1.737, 1.59, 7.992], [3.062, 9.073, 12.025], [8.158, 5.497, 5.785], [0.932, 2.723, 5.672], [3.029, 6.828, 5.992], [9.285, 4.947, 9.809], [8.225, 8.3, 11.142], [9.995, 9.21, 8.676], [9.753, 8.619, 10.152], [3.772, 4.711, 13.19], [6.322, 9.556, 6.189], [4.019, 7.942, 6.607], [8.679, 4.283, 8.463], [5.213, 5.806, 10.003], [9.057, 6.866, 11.613], [1.177, 5.092, 6.472], [6.14, 9.698, 7.807], [0.122, 8.522, 5.627], [2.288, 5.332, 13.094], [4.744, 5.787, 8.469], [5.435, 4.437, 5.854], [9.903, 0.354, 8.725], [5.99, 6.091, 11.453], [5.652, 0.36, 5.529], [0.051, 3.935, 6.25], [4.898, 5.813, 12.628], [9.838, 3.474, 7.645], [5.1, 2.84, 10.065], [8.956, 8.503, 7.663], [1.963, 0.049, 10.087], [1.575, 6.34, 16.993], [6.208, 2.278, 9.036], [4.578, 7.365, 8.044], [5.369, 8.294, 5.776], [9.338, 4.465, 5.296], [10.194, 0.869, 14.69], [8.583, 6.984, 5.385], [2.973, 9.179, 6.517], [0.466, 2.22, 10.257], [1.333, 9.26, 6.474], [5.412, 1.902, 7.691], [3.74, 3.507, 12.059], [9.041, 8.372, 6.041], [0.038, 9.783, 14.689], [1.845, 1.586, 6.372], [8.507, 9.392, 12.289], [5.596, 4.886, 7.416], [4.828, 2.362, 11.613], [6.169, 9.886, 9.387], [3.397, 1.702, 5.963], [2.042, 7.403, 15.92], [3.217, 5.222, 8.156], [0.969, 8.95, 8.03], [6.674, 5.241, 5.156], [6.392, 7.761, 25.418], [8.593, 1.132, 14.502], [10.348, 6.023, 25.791], [10.053, 4.294, 19.763], [10.156, 1.638, 17.954], [9.134, 2.715, 22.187], [2.29, 9.519, 25.839], [5.095, 9.51, 25.788], [2.609, 4.264, 24.015], [10.389, 4.275, 23.828], [3.735, 2.347, 22.196], [6.108, 2.7, 21.544], [2.291, 6.013, 25.833], [7.865, 0.765, 24.027], [6.391, 0.762, 25.415], [7.537, 9.515, 25.844], [10.405, 4.39, 21.733], [10.396, 0.766, 23.831], [4.901, 7.772, 19.658], [10.341, 2.526, 25.782], [2.615, 0.764, 24.023], [4.682, 10.064, 15.329], [5.146, 7.756, 23.83], [7.867, 7.769, 24.034], [6.297, 6.752, 18.407], [8.146, 6.013, 18.638], [4.461, 9.363, 22.062], [5.138, 4.261, 23.822], [2.285, 2.518, 25.833], [7.192, 8.713, 18.287], [5.296, 0.814, 21.589], [4.423, 2.408, 17.053], [2.499, 1.956, 20.431], [10.397, 7.78, 23.839], [4.075, 0.799, 20.009], [7.861, 4.27, 24.022], [3.729, 6.013, 24.305], [7.532, 2.515, 25.833], [8.979, 6.019, 24.318], [1.141, 4.267, 25.411], [10.128, 6.132, 19.028], [5.144, 0.757, 23.827], [0.47, 6.351, 21.097], [5.094, 6.006, 25.784], [5.521, 7.494, 21.543], [10.42, 6.076, 16.918], [9.353, 7.643, 21.703], [8.316, 9.716, 19.587], [5.09, 2.514, 25.78], [8.843, 5.795, 22.272], [3.964, 6.116, 22.194], [1.147, 7.769, 25.421], [1.142, 0.768, 25.416], [1.678, 2.319, 18.597], [3.73, 9.514, 24.31], [7.537, 6.012, 25.842], [8.975, 2.519, 24.308], [7.439, 8.052, 21.141], [10.347, 9.527, 25.802], [3.725, 2.515, 24.304], [6.242, 6.899, 16.439], [6.065, 5.56, 20.789], [6.742, 0.256, 20.28], [3.542, 3.846, 18.002], [9.728, 8.109, 19.751], [6.387, 4.263, 25.41], [10.295, 1.03, 21.714], [8.983, 9.519, 24.322], [2.616, 7.766, 24.026], [4.809, 4.242, 21.634], [1.454, 0.264, 20.924], [1.645, 6.712, 18.58], [4.253, 7.608, 14.859], [2.354, 8.277, 20.575], [6.119, 2.167, 12.507], [9.314, 10.298, 17.831], [5.195, 10.393, 17.909], [5.199, 4.955, 18.024], [1.096, 2.772, 21.654], [3.079, 1.403, 14.914], [0.411, 1.558, 16.043], [1.573, 4.351, 10.62], [6.484, 10.369, 13.574], [8.908, 1.762, 11.801], [9.407, 1.112, 19.928], [6.45, 3.974, 15.97], [0.493, 1.71, 13.517], [9.349, 9.67, 22.1], [4.249, 4.124, 14.586], [3.57, 3.799, 20.029], [7.628, 3.425, 19.747], [0.46, 4.145, 14.691], [0.675, 8.524, 12.6], [8.99, 8.36, 16.302], [8.728, 2.802, 17.482], [2.269, 4.855, 16.788]]}, "structure_after_r2SCAN": {"cell_angstrom": [10.5, 10.5, 31.0], "elements": "O Si O O O O O O Si Si O O O Si O O O Si O O Si O O O Si Si O Si Si Si Si O O O O O O Si Si O Si O Si O O O O O Si Si O O O Si O O O Si O O Si O Si O O Si Si O O O O O Hf O O O Hf O O O O O O O O O Hf O Hf O O O O O O O Hf O O O O O Hf O Hf O O O Hf O Hf Hf Hf O O O Hf O Hf Hf O O O Hf Hf O Hf O Hf O O Hf O O O Hf O Hf Hf Hf O Hf O O Ba Ba O O Ba O O Ba O Ba Ba Ba O Ba O O O O Ba Ba Ba Ba O O", "tags": "110000110001111101010001101100011000100010010101110001001001010101101000212111222211222212122122111221111212222212121111211221222122111112122111111111111111111111111111", "positions_angstrom": [[9.603, 4.332, 12.296], [0.871, 1.091, 9.274], [7.84, 9.416, 5.623], [8.157, 5.403, 7.413], [1.144, 0.239, 5.87], [3.814, 4.537, 5.611], [7.202, 8.823, 9.878], [6.711, 0.89, 9.733], [5.002, 1.686, 6.146], [2.759, 5.348, 6.573], [5.724, 2.92, 5.4], [3.794, 1.143, 11.576], [4.581, 9.821, 9.932], [3.28, 10.232, 10.889], [7.13, 4.973, 11.479], [6.576, 7.503, 11.77], [7.448, 3.324, 8.921], [8.723, 5.284, 11.392], [1.737, 1.59, 7.992], [3.011, 9.179, 12.028], [8.158, 5.497, 5.785], [0.932, 2.723, 5.672], [3.029, 6.828, 5.992], [9.215, 5.001, 9.796], [8.153, 8.295, 11.134], [9.995, 9.21, 8.676], [9.715, 8.618, 10.142], [3.369, 4.933, 12.864], [6.322, 9.556, 6.189], [4.019, 7.942, 6.607], [8.679, 4.283, 8.463], [5.198, 5.816, 9.986], [8.979, 6.862, 11.616], [1.177, 5.092, 6.472], [6.14, 9.698, 7.807], [0.122, 8.522, 5.627], [2.143, 5.852, 12.476], [4.744, 5.787, 8.469], [5.435, 4.437, 5.854], [9.903, 0.354, 8.725], [5.925, 6.082, 11.452], [5.652, 0.36, 5.529], [0.051, 3.935, 6.25], [4.821, 5.742, 12.592], [9.838, 3.474, 7.645], [5.125, 2.923, 10.065], [8.956, 8.503, 7.663], [1.904, 0.062, 10.042], [1.034, 6.635, 16.469], [6.191, 2.286, 9.05], [4.578, 7.365, 8.044], [5.369, 8.294, 5.776], [9.338, 4.465, 5.296], [9.9, 0.632, 14.437], [8.583, 6.984, 5.385], [2.973, 9.179, 6.517], [0.472, 2.323, 10.175], [1.333, 9.26, 6.474], [5.412, 1.902, 7.691], [3.368, 3.681, 11.753], [9.041, 8.372, 6.041], [-0.73, 9.544, 14.778], [1.845, 1.586, 6.372], [8.355, 9.438, 12.228], [5.596, 4.886, 7.416], [4.57, 2.575, 11.57], [6.111, 9.866, 9.392], [3.397, 1.702, 5.963], [1.548, 7.584, 15.331], [3.217, 5.222, 8.156], [0.969, 8.95, 8.03], [6.674, 5.241, 5.156], [5.797, 8.061, 24.905], [8.473, 1.436, 14.116], [9.753, 6.322, 25.278], [9.463, 4.579, 19.256], [9.705, 1.702, 17.492], [8.517, 3.0, 21.652], [1.695, 9.819, 25.326], [4.5, 9.81, 25.275], [2.013, 4.563, 23.502], [9.794, 4.574, 23.315], [3.172, 2.665, 21.689], [5.546, 3.024, 20.969], [1.696, 6.313, 25.32], [7.269, 1.064, 23.514], [5.795, 1.062, 24.902], [6.941, 9.815, 25.331], [9.784, 4.672, 21.222], [9.8, 1.066, 23.318], [4.226, 8.04, 19.177], [9.745, 2.826, 25.269], [2.019, 1.064, 23.51], [4.447, 10.229, 14.932], [4.55, 8.056, 23.317], [7.272, 8.068, 23.521], [5.66, 6.881, 18.053], [7.597, 6.296, 18.122], [3.87, 9.666, 21.552], [4.543, 4.56, 23.309], [1.689, 2.818, 25.32], [6.495, 8.886, 17.897], [4.721, 1.144, 21.086], [3.898, 2.551, 16.571], [1.9, 2.244, 19.978], [9.802, 8.08, 23.326], [3.476, 1.095, 19.555], [7.266, 4.57, 23.508], [3.134, 6.313, 23.792], [6.936, 2.815, 25.32], [8.384, 6.318, 23.805], [0.546, 4.567, 24.898], [9.583, 6.415, 18.529], [4.549, 1.057, 23.314], [-0.136, 6.634, 20.58], [4.498, 6.306, 25.27], [4.872, 7.837, 21.059], [9.888, 6.263, 16.387], [8.715, 7.933, 21.193], [7.667, 9.968, 19.071], [4.494, 2.814, 25.267], [8.244, 6.081, 21.76], [3.406, 6.408, 21.675], [0.551, 8.068, 24.908], [0.546, 1.067, 24.903], [1.116, 2.519, 18.117], [3.135, 9.814, 23.797], [6.941, 6.311, 25.329], [8.379, 2.819, 23.795], [6.794, 8.324, 20.663], [9.751, 9.826, 25.289], [3.13, 2.814, 23.791], [5.684, 6.994, 16.051], [5.454, 5.845, 20.135], [6.132, 0.562, 19.761], [2.996, 4.005, 17.488], [9.092, 8.382, 19.248], [5.791, 4.563, 24.897], [9.679, 1.311, 21.211], [8.388, 9.819, 23.809], [2.02, 8.066, 23.513], [4.235, 4.541, 21.081], [0.838, 0.546, 20.426], [1.025, 7.167, 18.011], [3.886, 7.805, 14.402], [1.711, 8.56, 20.117], [5.62, 2.553, 12.761], [8.573, 10.525, 17.309], [4.479, 10.484, 17.505], [4.674, 5.053, 17.545], [0.484, 3.055, 21.172], [2.754, 1.503, 14.32], [0.183, 1.453, 15.668], [1.383, 4.651, 10.333], [6.306, 10.621, 13.37], [8.974, 1.627, 11.566], [8.832, 1.374, 19.396], [5.773, 4.118, 15.343], [0.427, 0.821, 13.131], [8.722, 9.962, 21.589], [3.502, 4.304, 14.293], [2.963, 4.074, 19.517], [7.082, 3.596, 19.122], [-0.388, 4.029, 14.946], [0.572, 8.476, 12.847], [8.055, 8.288, 15.947], [8.604, 3.085, 16.797], [1.711, 5.133, 16.432]]}, "run_times": ["melt and quench of 2 cells with the learned potential PET-MAD, 64 runs (168 atoms): 2,013 to 5,289 s each on 4 vCPUs (AMD EPYC, Intel Xeon).", "r²SCAN relaxation, 127 runs (168 atoms): 137 to 1,746 s each on 16 vCPUs (AMD EPYC, Intel Xeon).", "HSE06 single point, 4 runs (168 atoms): 495 to 1,125 s each on 16 vCPUs (AMD EPYC, Intel Xeon).", "r²SCAN relaxation (168 atoms): 643 s on 16 vCPUs (AMD EPYC)."]}